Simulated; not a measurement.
{"formula": "HgCdO2", "space_group": "C2/m", "property": "point defect", "of": {"defect": "interstitial H"}, "method": {"name": "r²SCAN supercell at one k-point, searched from several starting structures in PBEsol, corrected for its size, and set against HSE06's band edges, with the energies of the states that are stable or nearly so from a larger supercell of 128 atoms", "program": "VASP 6.6.1, with our DFT code for the band edges and the permittivity, and pydefect 0.10.1 for the correction", "known_error": "Hydrogen's levels were 0.07 eV from measured ones on average in eight semiconductors; formation energies were 0.5 eV off for Schottky and Frenkel pairs, nearly all in halides, and a like calculation of neutral oxygen vacancies was 0.8 eV off; those tests had no larger supercell."}, "notes": ["Charges from +1 to −1 were calculated, in a supercell of 64 atoms whose images lie 10.5 Å apart. There, at one mean-value k-point, away from Γ, VASP relaxed twelve defect structures with PBEsol, and then, with r²SCAN, the best at each charge that the defect held. A relaxation stops, often at its first step in the second functional, once it is predicted to gain under 4 meV more in the first or 8 meV in the second, and that gain is counted. One that runs out of steps may have up to 50 meV left. The size correction (after Kumagai and Oba) uses a static permittivity of 7.7 to 10.9 by axis.", "Only its likeliest places were calculated, so a lower one may have been missed. Only the nearest neighbours are listed, so longer bonds may be left out.", "The remaining notes are on the crystal's structure and ground state.", "The gap of an oxide of Zn, Cd, In or tetravalent Sn in r²SCAN is often half the real one."], "caution": "Some of these results are doubtful; see the notes after them.", "structure": {"cell": {"a": 6.036, "b": 3.473, "c": 6.241, "beta": 99.71}, "sites": [["Hg", "2a", 0, 0, 0], ["Cd", "2d", 0, 0.5, 0.5], ["O", "4i", 0.1336, 0, 0.3123]], "relaxed_in": "r²SCAN", "starting_structure": "a calculated one from the Materials Project"}, "values": {"host_band_gap_eV": 1.93, "stable_charges": [1, 0], "transition_levels": [{"charges": "+1/0", "above_valence_band_eV": 1.86, "below_conduction_band_eV": 0.07, "kind": "shallow donor"}], "formation_energy_with_fermi_level_at_valence_band_top_eV": {"+1": -0.53, "0": 1.34}, "formation_energy_with_fermi_level_in_mid_gap_eV": 0.44, "growth_for_these_energies": {"chemical_potentials_from_elements_at_0_K_eV": {"H": -1.19}, "in_equilibrium_with": ["elemental Hg", "solid CdO from the Materials Project", "solid Cd(OH)₂ from the Materials Project"]}}, "ground_state": {"method": "r²SCAN", "program": "our DFT code", "energy_above_hull_meV_per_atom": 0, "magnetic_order": "none"}, "notes_on_the_results": {"notes": ["The perfect crystal gains by a distortion that a defect or a carrier set off in another calculation, so it is probably unstable at 0 K, and these numbers are for the undistorted form.", "Aligned by the mean electrostatic potential, HSE06's valence-band top lies 0.70 eV below r²SCAN's, and its conduction-band bottom 0.30 eV above r²SCAN's, whose gap is 0.93 eV with the supercell's settings. These values leave out spin–orbit coupling, which widens the ground state's gap by 0.04 eV. Unless it is said below, a deep level stays put while those edges move, so its depth changes by that edge's shift.", "With r²SCAN, VASP also relaxed the states that are stable or nearly so in a larger supercell, of 128 atoms whose images lie 13.9 Å apart, and corrected them likewise. That changed their energies by 0.00 eV at +1. The results include those changes, while the structures and any other state's energy are the first cell's. Counting from the valence-band top, the first cell alone gave (+1/0) shallow, about 0.069 eV from the conduction-band bottom by a hydrogen-like model.", "The level (+1/0) is shallow: no deeper state of its electron was found by a search that began in PBEsol, and a hydrogen-like model with a calculated band mass of 0.38 free-electron masses binds it by roughly 0.069 eV.", "At a charge of +1, it has 1 O at 0.99 Å.", "By these energies the crystal can't form from O₂ at 1000 K and 1 bar (−1.10 eV for O), so the growth that needs the least of that gas is taken, whether or not it is the best. From H₂ gas at 1000 K and 1 bar, whatever else that would form, H⁺ costs −1.01 eV with the Fermi level at the valence-band top.", "With the Fermi level at the valence-band top, the formation energy is 4.84 eV at a charge of −1. By these runs that charge is never stable, and in a larger cell the defect may not keep it.", "Steam and hydrogen's other gaseous compounds are counted only as solids at 0 K, so in a crystal that hydrogen reduces easily the true formation energy is higher. With the Fermi level less than 0.53 eV above the valence-band top its energy is below zero, so it would form until it had pushed the Fermi level back."]}, "run_times": {"this_property": ["Our DFT code, r²SCAN single point (4 atoms, 147 k-points): 7 s on 4 vCPUs (AMD EPYC).", "Our DFT code, HSE06 single point (4 atoms, 256 k-points): 23 s on 16 vCPUs (AMD EPYC).", "Our DFT code, r²SCAN single point with band energies (4 atoms, 288 k-points, bands at 4 k-points): 6 s on 4 vCPUs (AMD EPYC).", "Our DFT code, r²SCAN DFPT Γ-point phonons, permittivity and Born charges with their ground state (4 atoms, 324 k-points, further k-points of its own for the field's response): 33 s on 16 vCPUs (Intel Xeon).", "pydefect, finite-size charge corrections, 13 runs: 2 to 3 s each on 4 vCPUs (AMD EPYC), summing to 34 s.", "Its runs, timed or not, include those on the perfect crystal, and any on an element, but not those behind its hull of competing phases."]}}